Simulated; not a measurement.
{"formula": "KMg2FeAlSi3O12", "space_group": "P1", "property": "magnetic ordering temperature, exchange couplings and magnons", "method": {"name": "r²SCAN+U (U = 2.5 eV on Fe) fit to collinear orders' energies, with a classical Monte Carlo", "program": "The DFT code and UppASD 6.0.2", "known_error": "On oxides and fluorides with a U it was mostly too low, and came within a quarter of the measured ordering temperature for 7 of 9 in our first test but only 1 of 11 in a second, where it gave 0.1 to 2 times the measured one, and it was far too high for a ferromagnetic iodide."}, "notes": ["The couplings are from the energies of collinear orders, with the relaxed crystal held. 14 runs were made, in cells of up to 40 atoms. The k-meshes have 20 to 30 points.", "The magnons are from linear spin-wave theory without anisotropy.", "The Curie–Weiss temperature is much rougher than an ordering temperature, and can have the wrong sign where couplings compete.", "A coupling's neighbours are the number of such pairs that an atom of its first site has, on average.", "With the same couplings, quantum spins S would have mean-field and Curie–Weiss temperatures (S + 1)/S times as large as these classical ones.", "With a U the couplings and magnons may still be too strong. Classical spins order too low, which can hide that in the temperature.", "The remaining notes are on the crystal's structure and ground state.", "In our tests on oxides, the gap in r²SCAN with a U missed measured ones by 0.5 eV on average, and was about as often too wide as too narrow.", "r²SCAN+U can choose the wrong magnetic order, or give one to a crystal that really has none."], "caution": "Some of these results are doubtful; see the notes after them.", "structure": {"cell": {"a": 5.241, "b": 5.277, "c": 10.202, "alpha": 85.88, "beta": 81.14, "gamma": 60.61}, "sites": [["K", "1a", 0.0018, 0.0048, -0.0094], ["Mg", "1a", 0.1655, 0.6844, 0.4694], ["Mg", "1a", 0.8438, 0.3288, 0.4685], ["Fe", "1a", 0.4979, 0.0036, 0.4684], ["Al", "1a", 0.6015, 0.6791, 0.1967], ["Si", "1a", 0.2686, 0.3403, 0.1933], ["Si", "1a", 0.411, 0.3317, 0.7449], ["Si", "1a", 0.7463, 0.6674, 0.7451], ["O", "1a", 0.0609, 0.504, 0.8052], ["O", "1a", 0.1771, 0.0109, 0.5651], ["O", "1a", 0.2122, 0.3384, 0.359], ["O", "1a", 0.3724, 0.5741, 0.1407], ["O", "1a", 0.4631, 0.3343, 0.5847], ["O", "1a", 0.5124, 0.0227, 0.1362], ["O", "1a", 0.5411, 0.6791, 0.3723], ["O", "1a", 0.5589, 0.0003, 0.8031], ["O", "1a", 0.5649, 0.4965, 0.8032], ["O", "1a", 0.8053, 0.6655, 0.5858], ["O", "1a", 0.8205, 0.0044, 0.3841], ["O", "1a", 0.9623, 0.4309, 0.139]], "relaxed_in": "r²SCAN+U (U = 2.5 eV on Fe)", "starting_structure": "a calculated one from the Materials Project"}, "values": {"neel_temperature_K": 4.0, "mean_field_temperature_K": 12, "curie_weiss_temperature_K": -14, "model_keeps_the_order": true, "magnon_bandwidth_meV": 1.7, "fastest_magnon_speed_km_per_s": 1.2, "slowest_magnon_speed_km_per_s": 0.07, "mean_spins_with_what_they_induce_μB": {"Fe": 4.0}, "chief_couplings": [{"pair": "Fe–Fe", "distance_Å": 5.24, "neighbours": 2, "spins": "opposed", "J_meV": -1.25}, {"pair": "Fe–Fe", "distance_Å": 5.28, "neighbours": 2, "spins": "parallel", "J_meV": -0.15}, {"pair": "Fe–Fe", "distance_Å": 5.31, "neighbours": 2, "spins": "opposed", "J_meV": -0.41}, {"pair": "Fe–Fe", "distance_Å": 10.2, "neighbours": 2, "spins": "opposed", "J_meV": 0.0}]}, "ground_state": {"method": "r²SCAN+U", "program": "dft", "energy_above_hull_meV_per_atom": 33, "magnetic_order": "antiferromagnetic"}, "notes_on_the_results": {"notes": ["They are fitted to E = −Σ J e·e over pairs of unit vectors, so a positive J favours parallel spins. There are 4 couplings, out to 10.2 Å, which take in those of longer bonds. The fit has no separate term for 3 bonds within that reach, the shortest at 9.08 Å, so their couplings are either missing or taken in by others. The fit misses the energies by 0.00 meV per spin, where those energies span 3.3 meV per spin.", "All of one atom's couplings add up to: Fe +3.04 meV. In such a sum each counts as positive where it favours this order. In the model, parallel spins lie 3.3 meV per spin above this order, with the structure held.", "In the model this order is stable against every small turn, so no spiral, canting or other order lies lower.", "In one direction its order has next to no stiffness, since its layers or chains are hardly coupled or since couplings cancel, and a lone layer or chain of such spins never quite orders. So the Monte Carlo's figure is only an estimate: the temperature at which the order spreads across the finite sample that was simulated, or across one of its layers. Whether and where the real crystal orders would depend on its anisotropy and on quantum fluctuations, which are left out."]}, "run_times": {"this_property": ["r²SCAN+U single point, 14 runs (40 atoms, spin-polarised): from 19 s (20 k-points) to 59 s (24 k-points) on 16 vCPUs (Intel Xeon), summing to 7.9 min.", "UppASD, classical Heisenberg Monte Carlo temperature scan with the model's ground state and spin waves (2 spins and 8 couplings per cell, supercells of some thousands of spins): 44 s on 16 vCPUs (AMD EPYC).", "Together these used 2.3 vCPU-hours."]}}